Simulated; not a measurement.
{"formula": "Ba2IrZn", "space_group": "R3m", "property": "electric field gradients and quadrupole couplings", "method": {"name": "r²SCAN+rVV10", "program": "our DFT code", "known_error": "In our tests on 74 crystals, 83 quadrupole couplings of various elements lay typically 10% from the measured ones, and within 25% four times in five, though small ones can be far off."}, "notes": ["The gradients are for atoms at rest. Vzz is the tensor's principal value of largest size. A coupling is the size of eQVzz/h, for the isotope's tabulated quadrupole moment Q (Stone, IAEA, INDC(NDS)-0833, 2021). A site's number counts its element's sites in the structure's order. The gradients are calculated with harder PAW data than usual, which can change the gradients at elements other than Ir by about a tenth.", "Spin–orbit coupling is left out, which can move the gradients at and beside Ir. In our tests it moved some heavy elements' by next to nothing, and Bi's in Bi₂Se₃ by over half.", "The gradient at Ir is less sure than the known error says. In our repeats of gradients over 0.3 × 10²¹ V/m² that passed our other checks, our DFT code's and VASP's sizes differed by over a quarter at 17 of 48 sites of Ni and 12 of 44 of Ir, against 4% of all others."], "caution": "Some of these results are doubtful; see the notes after them.", "structure": {"cell": {"a": 4.428, "c": 25.463}, "sites": [["Ba", "3a", 0, 0, 0], ["Ba", "3a", 0, 0, 0.1626], ["Ir", "3a", 0, 0, 0.4145], ["Zn", "3a", 0, 0, 0.748]], "relaxed_in": "r²SCAN+rVV10", "starting_structure": "a calculated one from the Open Quantum Materials Database"}, "values": {"sites": {"Ba1": {"Vzz_1e21_V_per_m2": -4.81, "asymmetry": 0.0, "isotope": "137Ba", "quadrupole_coupling_size_MHz": 27.4, "highest_NQR_line_MHz": 13.7}, "Ba2": {"Vzz_1e21_V_per_m2": -4.6, "asymmetry": 0.0, "isotope": "137Ba", "quadrupole_coupling_size_MHz": 26.3, "highest_NQR_line_MHz": 13.1}, "Zn": {"Vzz_1e21_V_per_m2": 9.51, "asymmetry": 0.0, "isotope": "67Zn", "quadrupole_coupling_size_MHz": 28.1, "highest_NQR_line_MHz": 8.42}}}, "ground_state": {"method": "r²SCAN+rVV10", "program": "our DFT code", "energy_above_hull_meV_per_atom": 0, "magnetic_order": "none"}, "notes_on_the_results": {"notes": ["By Löwdin's projections, Ir's d orbitals hold 8.44 electrons, and dxy + dx²−y² − (dxz + dyz)/2 − dz² is −0.03, with z along the axis of Vzz. These counts move charge from anions to cations, so they compare only between sites with like neighbours, and to about 0.03 electron. A positive imbalance makes Vzz more positive, but uneven p orbitals, which aren't counted, often outweigh it.", "At Ba1, Ba2 and Zn, a coarser mesh of k-points may change the gradient by up to a quarter, or by 0.04 × 10²¹ V/m² where it is small."]}, "run_times": {"this_property": ["Our DFT code, r²SCAN+rVV10 single point with electric field gradients, 2 runs (4 atoms, 800 eV cutoff): 54 s (3,200 k-points) and 1.8 min (8,000 k-points) on 16 vCPUs (AMD EPYC).", "Our DFT code, r²SCAN+rVV10 single point (4 atoms, 1,728 k-points): 43 s on 4 vCPUs (AMD EPYC).", "Together these used 46 vCPU-minutes."]}}